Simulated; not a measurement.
{"formula": "La2NiO3F2", "space_group": "Cccm", "property": "surface energy and band edges", "of": {"face": "(1 1 0)", "terminations": ["La, with F at 0.28 Å beneath it as cut", "F, with Ni at 0.25 Å beneath it as cut"]}, "method": {"name": "r²SCAN+U (U = 2.4 eV on Ni) on a slab, with HSE06 for the band edges that are marked so", "program": "dft", "known_error": "Magnets with a gap are untested, and on ten faces of other crystals ionisation energies were on average 0.8 eV too low in r²SCAN and 0.4 eV off in HSE06, and up to 1.7 and 1.1 too low. No slab in those tests had a U."}, "notes": ["The slab was started in the crystal's magnetic order, and no other was tried at the face.", "The band edges are the crystal's own, and leave out the face's states in the gap, which either side may hold.", "The moments are sizes, for each element's outermost atoms, however deep those lie. Each is within a sphere whose radius is about 0.4 of its atom's shortest bond, so a change in that bond at the face changes the value by that alone.", "The cut breaks 14.9 La–F (2.46 to 2.96 Å), 10.0 La–O (3.05 Å) and 5.0 Ni–O (2.05 Å) bonds per nm², for the two new faces together.", "The slab's two sides differ, so its energy and stress are their means, and any pair of numbers is in the order of the terminations.", "With a U, the d or f electrons at a face may have several states, and no other was sought.", "The slab is bare and stoichiometric. A learned potential (PET-OMat) chose its cut and starting positions, from which r²SCAN+U relaxed it, with its middle held. A reconstruction may have been missed.", "The remaining notes are on the crystal's structure and ground state.", "In our tests on oxides of divalent Mn or Ni, the gap in r²SCAN with a U was mostly too narrow, by up to 1.8 eV.", "r²SCAN+U can choose the wrong magnetic order, or give one to a crystal that really has none."], "caution": "Some of these results are doubtful; see the notes after them.", "values": {"mean_surface_energy_J_per_m2": 1.11, "ionisation_energy_eV": [3.37, 5.21], "electron_affinity_eV": [0.12, 1.97], "ionisation_energy_hse06_eV": [3.89, 5.75], "electron_affinity_hse06_eV": [-0.5, 1.36], "filled_surface_states_above_valence_top_eV": 0.49, "empty_surface_states_below_conduction_bottom_eV": 0.58, "mean_tensile_surface_stress_averaged_over_directions_N_per_m": 0.3, "outer_atoms_move_out_from_slab_middle_A": [{"La": -0.15}, {"F": -0.02}], "moment_within_spheres_of_topmost_atoms_μB": [{"Ni": 1.65}, {"Ni": 1.59}], "their_moment_within_spheres_in_the_crystal_μB": [{"Ni": 1.67}, {"Ni": 1.67}]}, "structure": {"cell": {"a": 5.802, "b": 12.98, "c": 5.65}, "sites": [["La", "8l", 0.2153, 0.8912, 0], ["Ni", "4e", 0.25, 0.25, 0], ["O", "4a", 0, 0, 0.25], ["O", "8h", 0, 0.2265, 0.25], ["F", "8l", 0.1381, 0.4094, 0]], "relaxed_in": "r²SCAN+U (U = 2.4 eV on Ni)", "starting_structure": "a calculated one from the Open Quantum Materials Database", "slab": {"atoms": 48, "thickness_A": 15.9, "surface_cell": {"a": 5.65, "b": 7.11, "gamma": 90.0}}}, "ground_state": {"method": "r²SCAN+U", "program": "dft", "energy_above_hull_meV_per_atom": 108, "magnetic_order": "antiferromagnetic"}, "notes_on_the_results": {"notes": ["Those differ slightly, which adds to the error of any difference between the runs, and can by itself fail a check.", "The lowest of the face's empty states lies only 0.71 eV under the lower of the two vacuum levels. If it's on that side, it may reach well outside the face.", "Another cut of this face gives 1.13 J/m²."]}, "run_times": {"this_property": ["The learned potential PET-OMat, first guess at the structure, which DFT may not use (16 atoms): 8 s on 4 vCPUs (AMD EPYC).", "The learned potential PET-OMat, screening and relaxations of candidate slabs, 3 runs (at most 96 atoms): from 92 s (1 face) to 9.5 min (13 faces) on 16 vCPUs (AMD EPYC), summing to 16 min.", "r²SCAN+U relaxation in a fixed cell, 3 runs (spin-polarised, cell with vacuum): from 6 s (64 atoms, 6 k-points, 5 steps) to 8 s (96 atoms, 4 k-points, 6 steps) on one H100 GPU, summing to 20 s.", "r²SCAN+U single point, 3 runs (spin-polarised): from 37 s (16 atoms, 81 k-points) to 3.2 min (64 atoms, 4 k-points, cell with vacuum) on 4 vCPUs, summing to 6.4 min.", "r²SCAN+U single point, 2 runs (spin-polarised, cell with vacuum): 5 s (64 atoms, 8 k-points) and 6 s (96 atoms, 9 k-points) on one H100 GPU.", "r²SCAN+U single point (32 atoms, 32 k-points, spin-polarised): 21 s on 16 vCPUs (AMD EPYC).", "r²SCAN+U single point with band energies, 4 runs (spin-polarised, cell with vacuum): from 2.2 min (48 atoms, 12 k-points, bands at 22 k-points) to 3.5 min (96 atoms, 6 k-points, bands at 14 k-points) on 16 vCPUs (AMD EPYC), summing to 12 min.", "HSE06 single point with band energies (16 atoms, 36 k-points, bands at 3 k-points, spin-polarised): 45 s on 16 vCPUs (AMD EPYC).", "r²SCAN+U single point with band energies (16 atoms, 36 k-points, bands at 1 k-point, spin-polarised): 51 s on 4 vCPUs (AMD EPYC 7R43).", "HSE06 single point (64 atoms, 4 k-points, spin-polarised, cell with vacuum): 97 min on 32 vCPUs (AMD EPYC).", "r²SCAN+U relaxation in a fixed cell, 5 runs (spin-polarised, cell with vacuum): from 36 s (32 atoms, 9 k-points, 5 steps) to 2.9 min (96 atoms, 6 k-points, 6 steps) on 16 vCPUs (AMD EPYC), summing to 9.1 min.", "r²SCAN+U single point, 9 runs (spin-polarised): from 15 s (32 atoms, 30 k-points) to 1.7 min (96 atoms, 8 k-points, cell with vacuum) on 16 vCPUs (AMD EPYC), summing to 8.5 min.", "r²SCAN+U single point, 2 runs (spin-polarised): 26 s (16 atoms, 60 k-points) and 91 s (32 atoms, 6 k-points, cell with vacuum) on 4 vCPUs (AMD EPYC).", "HSE06 single point, 3 runs (spin-polarised, cell with vacuum): from 1.9 min (32 atoms, 6 k-points) to 7.8 min (64 atoms, 6 k-points) on 16 vCPUs (AMD EPYC), summing to 14 min.", "Together these used 69 vCPU-hours and 31 s of an H100.", "These runs were for 4 cuts of its faces together."]}}